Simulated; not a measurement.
{"formula": "SnGeO3", "space_group": "C2/c", "property": "refractive index and optical absorption", "method": {"name": "r²SCAN by independent particles, moved to HSE06's gap, without excitons, local fields, phonons or spin–orbit coupling", "program": "dft", "known_error": "In our tests on 54 crystals with direct gaps over 1.2 eV, it missed the refractive index measured below the gap by 3% on average, while Abbe numbers were about a quarter too high, and absorption near the edge was often only half the measured."}, "notes": ["The onsets share the error of HSE06's gap. In our tests on 31 oxides and halides of Zn, Cd, Ga, In, Ge, Sn or Sb, HSE06's gap was nearly always narrower than the measured one, by 0.55 eV on average.", "Coordinates of k are in the reciprocal axes of the conventional cell.", "The remaining notes are on the crystal's structure and ground state.", "The gap in r²SCAN is typically 20 to 30% too narrow, by our tests."], "caution": "Some of these results are doubtful; see the notes after them.", "structure": {"cell": {"a": 10.911, "b": 9.821, "c": 5.621, "beta": 103.81}, "sites": [["Sn", "4e", 0, 0.1386, 0.25], ["Sn", "4e", 0, 0.6454, 0.25], ["Ge", "8f", 0.2472, 0.3934, 0.259], ["O", "8f", 0.114, 0.2, 0.6435], ["O", "8f", 0.1155, 0.2924, 0.1412], ["O", "8f", 0.2436, 0.4825, 0.5308]], "relaxed_in": "r²SCAN", "starting_structure": "a calculated one from the Open Quantum Materials Database"}, "values": {"refractive_index_at_long_wavelengths": 2.07, "electronic_permittivity": 4.28, "refractive_index_at_589_nm": 2.15, "refractive_index_at_589_nm_by_polarisation": {"along b": 2.1, "at 18° from a": 2.15, "at 32° from c": 2.21}, "birefringence_at_long_wavelengths": 0.097, "birefringence_at_589_nm": 0.112, "abbe_number": null, "onset_of_direct_absorption_at_1_per_μm_eV": 3.34, "onset_above_band_gap_eV": 1.01, "onset_of_direct_absorption_at_10_per_μm_eV": 3.86, "direct_absorption_at_589_nm_per_μm": 0, "efficiency_of_an_ideal_solar_cell_0.5_μm_thick_by_direct_absorption_percent": 1.7}, "ground_state": {"method": "r²SCAN", "program": "dft", "energy_above_hull_meV_per_atom": 104, "magnetic_order": "none"}, "notes_on_the_results": {"notes": ["Every transition is moved up by 0.61 eV, which makes the least direct gap 2.78 eV, as in HSE06. The band gap in HSE06 is 2.34 eV, and without phonons nothing is absorbed between the two.", "The transition across r²SCAN's least direct gap, at the zone-boundary point k = (1, 0, 0), is forbidden or nearly so: its Kane energy 2|p|²/m is under 0.01 eV. The first transition at that point whose mean Kane energy is 1 eV or more lies 0.76 eV higher.", "Direct absorption that is under 1 per μm, but can still matter in a thick piece, begins at the least direct gap of 2.78 eV.", "Some polarisation reaches 1 per μm at 3.32 eV, and at 3.52 eV all of them do, a spread of 0.20 eV. The first polarisation lies along b and the last at 48° from a, 90° apart.", "Up to 10 eV, the mean ε₂, smoothed by 0.1 eV, has peaks of 4.1 at 4.4 eV, 4.7 at 7.5 eV and 3.6 at 9.4 eV.", "The mean index rises by 0.0733 from 656 to 486 nm, for an Abbe number of 15.8, which doesn't count, since with phonons the crystal would absorb some of that light across its indirect gap.", "Sunlight (AM1.5G) offers 8.4 mA/cm² above the band gap of 2.34 eV, of which a film 500 nm thick on a mirror, with no reflection at its front, absorbs 0.9 by direct transitions. With only the radiative loss of a perfect absorber with that gap, a film's efficiency would be 1.7%. With so indirect a gap a real film also absorbs with a phonon's help, as silicon does, and could be far more efficient.", "The remaining notes are on the crystal's structure and ground state.", "Another structure of this formula, one from OQMD in space group R-3, lies 102 meV per atom below the crystal."]}, "run_times": {"this_property": ["HSE06 single point with band energies (20 atoms, 36 k-points, bands at 2 k-points): 28 s on 16 vCPUs (AMD EPYC).", "r²SCAN single point with independent-particle optics (20 atoms, 60 k-points, 154 bands, k·p interpolation between the k-points): 62 s on 4 vCPUs (AMD EPYC).", "r²SCAN single point with independent-particle optics (20 atoms, 60 k-points, 1 k-point for the optics, 30 empty bands): 25 s on 4 vCPUs (AMD EPYC).", "Together these used 13 vCPU-minutes."]}}